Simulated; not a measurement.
{"material": "Ta(110) on CaF₂(111) (fluorite structure)", "family": "metal films on oxides and halides", "design": {"metal": "Ta(110)", "substrate": "CaF2(111)"}, "interface": "Ta(110) on CaF₂(111) (fluorite structure)", "metal_structure": "bcc", "model": "A clean film on a clean face, at 0 K. It is strained to a common cell with at least six of its atoms to a layer, and never to a smaller one or a multiple of that, even where the two lattices match, so it usually meets the face at many different sites. The work of adhesion is the work to part them, or twice the metal's surface energy if that is less. The contact angle follows from it by the Young–Dupré equation.", "method": "r²SCAN+rVV10 with PAW at 450 eV, in the DFT code. The learned potential PET-MAD searched for the face's reconstruction and the film's placing, and DFT relaxed the lowest that it found, with the ceramic's lower half held and the film's outer layers rigid. There is no dipole correction. Each material's crystal and surface energy, and an insulator's band edges, were calculated once beforehand, and aren't among this design's timed runs.", "check_against_measurements": {"summary": "The work of adhesion was compared with published wetting, mostly read at second hand (Harding 1970, Ogino 1973, Li 1992, Gladkikh 2015, and others). Nearly all is of liquid drops, whose works were divided by 0.78, the median ratio of the liquids' measured tensions to the calculated surface energies. On 46 pairs, changes were 0.73 J/m² off, against 0.84 for predicting none, but changes of substrate alone were no better than predicting none, and Fe, Co and Ni on silica came out about 1 J/m² too low. So the least change is supported only for a change of metal. A single contact angle, fitted to all pairs, does better, at 0.60. Pairs that reacted in the laboratory were left out, though some are allowed here, such as Ti on MgO. The angle was not scored, and the height and the barrier are unchecked. Three pairs that were found later, on Y₂O₃ and BaTiO₃, were missed by 0.4 to 0.6 J/m², and leave those figures nearly as they are. Only 16 of the listed crystals were compared, so the rest are unchecked, as are films of Sb, Bi and compounds.", "properties": {"work of adhesion": {"bar": "missed, with an error in a change of 0.73 J/m² where at most 0.45 was allowed, and 73% of signs right where 80% were needed", "least_change_taken_as_resolved": "0.8 J/m²"}}, "failed": {"a work of adhesion's change between two substrates": "an error in a change of 0.68 J/m², against a bar of 0.45 and 0.60 for predicting no change"}}, "work_of_adhesion_J_per_m2": 0.59, "work_to_part_J_per_m2": 0.59, "work_to_part_before_sides_relax_J_per_m2": 1.03, "work_to_part_by_PET_MAD_J_per_m2": 0.59, "contact_angle_degrees": 143, "metal_surface_energy_J_per_m2": 2.86, "ceramic_surface_energy_mean_of_both_faces_J_per_m2": 0.6, "first_layer_above_highest_ceramic_atom_angstrom": 2.31, "first_layer_to_nearest_ceramic_atom": {"Ta–F": {"least_angstrom": 2.16, "mean_angstrom": 2.99}, "Ta–Ca": {"least_angstrom": 3.6, "mean_angstrom": 3.7}}, "area_angstrom2": 63.5, "film_principal_strains": [0.0272, 0.0065], "angle_as_laid_between_film_shortest_in_plane_bond_and_face_shortest_repeat_degrees": 25.3, "k_mesh": [4, 3, 1], "electron_barrier_with_HSE06_edges_eV": 3.18, "ceramic_HSE06_gap_on_its_mesh_eV": 9.53, "barrier_range_over_the_middle_atoms_eV": 0.36, "barrier_definition": "The bulk's HSE06 conduction edge, lined up on the electrostatic potential at the slab's middle atoms, less the slab's r²SCAN+rVV10 Fermi level. The range is the span of those atoms' line-ups. That span is between single sites of a thin, relaxed slab, and isn't the mean's error. In 101 test designs the innermost atoms alone moved the mean by at most about 0.25 eV.", "bulk_HSE06_and_r2SCAN_edges_seconds_on_16_CPUs": 4, "structure_relaxed_by_PET_MAD": {"cell_angstrom": [[5.745, 3.317, 0.0], [-7.66, 6.633, 0.0], [0.0, 0.0, 28.488]], "elements": ["F", "F", "F", "F", "F", "Ca", "Ca", "Ca", "Ca", "Ca", "F", "F", "F", "F", "F", "F", "F", "F", "F", "F", "Ca", "Ca", "Ca", "Ca", "Ca", "F", "F", "F", "F", "F", "F", "F", "F", "F", "F", "Ca", "Ca", "Ca", "Ca", "Ca", "F", "F", "F", "F", "F", "Ta", "Ta", "Ta", "Ta", "Ta", "Ta", "Ta", "Ta", "Ta", "Ta", "Ta", "Ta", "Ta", "Ta", "Ta", "Ta", "Ta", "Ta", "Ta", "Ta", "Ta", "Ta", "Ta", "Ta", "Ta", "Ta", "Ta", "Ta", "Ta", "Ta", "Ta", "Ta"], "positions_angstrom": [[-5.74, 5.528, 5.5], [1.919, 5.528, 5.5], [-1.91, 5.528, 5.5], [-3.825, 8.845, 5.5], [0.004, 2.212, 5.5], [-1.914, 7.737, 6.313], [0.001, 4.42, 6.313], [-3.828, 4.42, 6.313], [-5.743, 7.737, 6.313], [3.831, 4.42, 6.313], [-3.827, 6.633, 7.116], [-1.912, 3.316, 7.116], [0.002, 6.633, 7.116], [-7.657, 6.633, 7.116], [1.917, 3.316, 7.116], [-1.914, 7.739, 8.659], [0.001, 4.422, 8.659], [-3.829, 4.422, 8.659], [-5.744, 7.739, 8.659], [3.83, 4.422, 8.659], [-3.83, 6.633, 9.454], [-1.915, 3.317, 9.454], [0.0, 6.633, 9.454], [0.0, 0.0, 9.454], [1.915, 3.317, 9.454], [-5.712, 5.506, 10.316], [1.902, 5.52, 10.364], [-1.924, 5.521, 10.311], [3.828, 2.252, 10.316], [-0.01, 2.207, 10.312], [-3.757, 6.701, 11.883], [-1.86, 3.349, 11.89], [-0.114, 6.607, 11.959], [-1.821, 9.981, 11.886], [1.838, 3.231, 11.96], [-5.699, 5.48, 12.594], [1.922, 5.531, 12.659], [-1.966, 5.489, 12.654], [3.816, 2.275, 12.595], [-0.06, 2.189, 12.656], [-2.014, 8.157, 13.744], [0.035, 4.435, 13.637], [-3.845, 4.389, 13.305], [-5.42, 7.428, 13.75], [3.795, 4.428, 13.312], [-4.6, 12.802, 16.111], [-2.024, 11.483, 16.231], [-1.84, 14.398, 15.774], [0.408, 7.397, 16.177], [0.572, 10.378, 15.838], [-4.862, 9.895, 16.177], [3.206, 9.059, 16.232], [-2.197, 8.55, 15.836], [-6.092, 11.944, 18.256], [-3.464, 10.696, 18.325], [-3.216, 13.606, 18.285], [-1.059, 6.573, 18.307], [-0.82, 9.461, 18.262], [-0.57, 12.359, 18.307], [1.797, 8.215, 18.328], [2.053, 11.118, 18.261], [-4.657, 12.78, 20.657], [-2.024, 11.536, 20.657], [-1.785, 14.438, 20.657], [0.37, 7.39, 20.657], [0.609, 10.292, 20.657], [-4.896, 9.877, 20.657], [3.242, 9.048, 20.657], [-2.263, 8.634, 20.657], [-6.093, 11.95, 22.988], [-3.46, 10.707, 22.988], [-3.221, 13.609, 22.988], [-1.067, 6.561, 22.988], [-0.827, 9.463, 22.988], [-0.588, 12.365, 22.988], [1.806, 8.219, 22.988], [2.045, 11.121, 22.988]]}, "structure_relaxed_by_DFT": {"cell_angstrom": [[5.745, 3.317, 0.0], [-7.66, 6.633, 0.0], [0.0, 0.0, 28.488]], "elements": ["F", "F", "F", "F", "F", "Ca", "Ca", "Ca", "Ca", "Ca", "F", "F", "F", "F", "F", "F", "F", "F", "F", "F", "Ca", "Ca", "Ca", "Ca", "Ca", "F", "F", "F", "F", "F", "F", "F", "F", "F", "F", "Ca", "Ca", "Ca", "Ca", "Ca", "F", "F", "F", "F", "F", "Ta", "Ta", "Ta", "Ta", "Ta", "Ta", "Ta", "Ta", "Ta", "Ta", "Ta", "Ta", "Ta", "Ta", "Ta", "Ta", "Ta", "Ta", "Ta", "Ta", "Ta", "Ta", "Ta", "Ta", "Ta", "Ta", "Ta", "Ta", "Ta", "Ta", "Ta", "Ta"], "positions_angstrom": [[-5.74, 5.528, 5.5], [1.919, 5.528, 5.5], [-1.91, 5.528, 5.5], [-3.825, 8.845, 5.5], [0.004, 2.212, 5.5], [-1.914, 7.737, 6.313], [0.001, 4.42, 6.313], [-3.828, 4.42, 6.313], [-5.743, 7.737, 6.313], [3.831, 4.42, 6.313], [-3.827, 6.633, 7.116], [-1.912, 3.316, 7.116], [0.002, 6.633, 7.116], [-7.657, 6.633, 7.116], [1.917, 3.316, 7.116], [-1.914, 7.739, 8.659], [0.001, 4.422, 8.659], [-3.829, 4.422, 8.659], [-5.744, 7.739, 8.659], [3.83, 4.422, 8.659], [-3.83, 6.633, 9.454], [-1.915, 3.317, 9.454], [0.0, 6.633, 9.454], [0.0, 0.0, 9.454], [1.915, 3.317, 9.454], [-5.711, 5.508, 10.255], [1.907, 5.522, 10.287], [-1.94, 5.527, 10.224], [3.832, 2.252, 10.254], [-0.015, 2.188, 10.225], [-3.765, 6.722, 11.793], [-1.802, 3.384, 11.779], [-0.156, 6.597, 11.831], [-1.802, 9.962, 11.804], [1.805, 3.194, 11.832], [-5.726, 5.482, 12.573], [1.898, 5.518, 12.578], [-1.977, 5.494, 12.606], [3.804, 2.248, 12.569], [-0.065, 2.178, 12.607], [-2.005, 8.081, 13.67], [0.044, 4.445, 13.554], [-3.862, 4.374, 13.018], [-5.453, 7.48, 13.677], [3.768, 4.418, 13.015], [-4.621, 12.799, 16.049], [-2.039, 11.534, 16.16], [-1.811, 14.423, 15.713], [0.442, 7.376, 16.093], [0.591, 10.363, 15.821], [-4.872, 9.948, 16.094], [3.233, 9.033, 16.163], [-2.196, 8.587, 15.82], [-6.089, 11.951, 18.188], [-3.447, 10.7, 18.28], [-3.197, 13.62, 18.207], [-1.048, 6.584, 18.251], [-0.81, 9.475, 18.196], [-0.555, 12.365, 18.251], [1.809, 8.229, 18.28], [2.068, 11.127, 18.192], [-4.642, 12.785, 20.516], [-2.009, 11.541, 20.516], [-1.77, 14.443, 20.516], [0.384, 7.395, 20.516], [0.624, 10.298, 20.516], [-4.882, 9.883, 20.516], [3.257, 9.054, 20.516], [-2.248, 8.639, 20.516], [-6.078, 11.956, 22.846], [-3.445, 10.712, 22.846], [-3.206, 13.614, 22.846], [-1.052, 6.566, 22.846], [-0.812, 9.468, 22.846], [-0.573, 12.37, 22.846], [1.821, 8.225, 22.846], [2.06, 11.127, 22.846]]}, "notes_on_the_results": {"warnings": ["The ceramic's highest atom, from which the height is taken, is one F that stands 0.30 Å higher than the top of the bare face. It needn't have risen alone."]}, "run_times": ["search of a film's placings with PET-MAD (77 atoms): 45 s on 16 vCPUs (AMD EPYC).", "r²SCAN+rVV10 relaxation of a slab, 5 runs (32 to 77 atoms): 23 to 491 s each on 16 vCPUs (AMD EPYC, Intel Xeon).", "r²SCAN+rVV10 levels of a slab (77 atoms): 46 s on 16 vCPUs (AMD EPYC)."]}